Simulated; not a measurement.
{"formula": "ScN", "space_group": "Fm-3m", "property": "relaxed structure and ground state", "method": {"name": "r²SCANh", "program": "dft", "in_general": "The crystal is relaxed with density functional theory in a plane-wave PAW code, using r²SCANh, a hybrid of r²SCAN with a tenth of exact exchange, with spin. DFT starts from a learned potential's guess (PET-MAD or PET-OMat) where that lies near the starting structure, and from the starting structure too where the guess goes far. A few collinear magnetic orders are tried wherever a moment survives, and the relaxation keeps the starting symmetry unless such an order lowers it. All this is at 0 K, for perfectly ordered crystals, without zero-point energy, spin–orbit coupling, a Hubbard U or long-range dispersion forces. Here r²SCAN relaxes each crystal first and searches its magnetic orders. r²SCANh then relaxes it again on a coarser k-mesh, and its energy is corrected to the usual mesh by the change that r²SCAN shows between the two. That leaves an error of about 2 meV per atom in an insulator, and up to 20 in a metal. Where both functionals give a crystal no moments and a gap of over 0.15 eV, and r²SCAN shows that the coarser mesh displaces its structure, that is corrected in the same way."}, "values": {"volume_Å3_per_atom": 11.34, "density_g_per_cm3": 4.32, "formation_energy_eV_per_atom": -2.21, "band_gap_eV": 0.91, "least_direct_gap_eV": 1.93, "magnetic_order": "none"}, "structure": {"cell": {"a": 4.493}, "sites": [["Sc", "4a", 0, 0, 0], ["N", "4b", 0.5, 0.5, 0.5]], "relaxed_in": "r²SCANh", "starting_structure": "a measured one from the Crystallography Open Database", "before_relaxation": {"space_group": "Fm-3m", "cell": {"a": 4.5}, "sites": [["Sc", "4a", 0, 0, 0], ["N", "4b", 0.5, 0.5, 0.5]]}}, "measured": ["Measured at an unlisted temperature: a = 4.500 Å (Schuster and Bauer, Journal of the Less-Common Metals 109, 345, 1985; COD 1539297). The relaxed volume is 0.5% smaller."], "notes_on_the_results": {"notes": ["Relaxed ScN: space group Fm-3m, 2 atoms in the primitive cell, 11.34 Å³ per atom, 4.32 g/cm³", "Neighbours: Sc has 6 N at 2.25 Å and 12 Sc at 3.18 Å [ScN₆ octahedron]. N has 6 Sc at 2.25 Å.", "Formation energy: −2.210 eV per atom, from hcp Sc (space group P6_3/mmc, ferromagnetic in the lowest state that our search found in r²SCANh, unlike the real metal; the moments lower it by about 75 meV per atom) and N₂ molecules.", "Magnetism: no moments.", "r²SCAN had relaxed the crystal to 11.38 Å³ per atom.", "Band gap (r²SCANh): 0.91 eV, indirect, from Γ to X. The least direct gap is 1.93 eV, at X. On this structure r²SCAN's gap is 0.32 eV, and its least direct gap is 1.29 eV."]}, "run_times": {"this_calculation": ["r²SCAN single point, 7 runs (2 atoms): from 2 s (7×7×7 k-mesh, spin-polarised) to 2 s (7×7×7 k-mesh) on 4 vCPUs (AMD EPYC), summing to 14 s.", "r²SCAN relaxation (2 atoms, 9×9×9 k-mesh, 4 steps): 2 s on 4 vCPUs (AMD EPYC).", "r²SCANh relaxation (2 atoms, 7×7×7 k-mesh, 4 steps): 5 s on 16 vCPUs (AMD EPYC).", "r²SCAN single point with band energies, 2 runs (2 atoms, 10×10×10 k-mesh): 2 s (bands at 12 k-points) and 3 s (bands at 177 k-points) on 4 vCPUs (AMD EPYC).", "r²SCANh single point (2 atoms, 9×9×9 k-mesh): 5 s on 16 vCPUs (Intel Xeon).", "r²SCANh single point with band energies (2 atoms, 9×9×9 k-mesh, bands at 1 k-point): 6 s on 16 vCPUs (AMD EPYC).", "Together these used 5.7 vCPU-minutes."]}}